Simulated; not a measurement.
{"material": "amorphous Ga₂O₃", "defect": "interstitial Mg", "method": "These results are calculated by density functional theory, in the hybrid HSE06 unless a key names another functional. The film is modelled by 6 periodic cells, with no surface, which were chosen from 8 for a low energy and a wide gap. First the learned potential PET-MAD-S 1.6 quenched them from the melt at about 50 K/ps, with springs to keep hot anions from pairing. r²SCAN then aged each by keeping whichever of over 100 local disturbances lowered it, and r²SCAN+rVV10 relaxed it to zero stress. Plain r²SCAN then relaxed its atoms once more. Each site is a random hollow of a cell. The film only relaxes about the defect, and isn't melted or annealed with it, so an impurity that was there during growth may be bonded otherwise. The search can move the defect by a bond or more, and to another place at each charge. Our plane-wave PAW DFT code relaxed each charge at fixed volume and spin, first in r²SCAN (500 eV) from distorted starts and from the neighbouring charges' structures, and then in HSE06 (450 eV) from the best of those, at the k-point (¼, ¼, ¼), with Γ too for the band edges. Spin–orbit coupling and zero-point motion are left out. Charged cells have Kumagai and Oba's correction, and vertical levels that of Gake et al., both in our own code, with the film's dielectric constants from perturbation theory in r²SCAN, at Γ in one to three of its cells.", "known_error": "In our tests, mostly on vacancies, H and main-group guests in oxides and nitrides, a site's thermodynamic level in HSE06 moved by 0.05 eV in VASP at the same structures (root mean square), by 0.2 in a cell four times as large, and by 0.2 with 60% more starts, which moved a mean of six sites by 0.1. Most hardly moved, and a few by 1 eV or more. Those starts moved HSE06's vertical levels by 0.4 eV, and formation energies in both HSE06 and r²SCAN by 0.2, apart from two sites in Si₃N₄. Where we compared them, HSE06's gaps of such cells lay from about 1.5 eV under measured ones (SiO₂ and AlN) to about 1 over (Nb₂O₅), so whether a level near an edge is in a real film's gap isn't settled.", "check_against_measurements": "In HSE06, eleven vertical levels in amorphous oxides were 0.9 eV from measured absorption, photoemission and detrapping energies (root mean square), which misses our bar of 0.6, though an absorption also has the attraction that these leave out. The error in a change was 1.2 eV, against 2.1 for predicting none. HSE06's thermodynamic levels in two silicate glasses failed against redox potentials in melts: under 80% of pairs were in order, and changes were worse than predicting none. A melt compensates each charge and these cells don't, and the errors follow the defect's charge, by about 1 eV for each unit.", "definitions": "A level is the Fermi level at which two relaxed charges are equal in energy, whatever barrier lies between them. A vertical level keeps the atoms of its first charge, and has no attraction between electron and hole. Each method's edges are its own highest filled and lowest empty levels of the same cell with nothing added. They can be tail states, and they and the film's own traps can lie on the miscoordinated atoms that a fast quench leaves. U is the level at which a charge gains an electron less that at which it loses one. It is given only at sites where every carrier is on or beside the defect, and the spin on the Mg changes in both steps with no bond between anions made or broken, so its mean needn't be the difference of the mean levels. A carrier counts as spread if under about half of it lies in a sphere of 15 atoms' volume. So small a cell can't hold a shallow, hydrogen-like state. A state with no unpaired electron is spin-restricted. Each method has its own state of each charge, which is the lowest that it found, except that one with a spread carrier has to be 0.7 eV lower to count, and one with a carrier trapped elsewhere 0.5 eV. Charges that weren't tried can be lower, as the film itself can trap further carriers. A bond is any contact within 0.45 Å of the covalent radii's sum that no third atom bridges at over 80°. Formation energies have the Fermi level at the method's own valence edge, and exchange atoms with hcp Mg. They leave out what the glass itself gained, where undoing the defect shows a gain. If the Mg held all the change, its formal valence would be the charge. An atom's spin or share is that in its Voronoi cell.", "charges_tried": ["+2", "+1", "0"], "site": "5 of 6", "place_angstrom": [1.15, 1.8, 7.23], "the_host_cells_atoms_by_number_of_bonds_in_r2scan": {"Ga": {"4": 17, "5": 22, "6": 3}, "O": {"2": 1, "3": 54, "4": 8}}, "structure_before_relaxing_made_from_the_r2scan_host": {"lattice_angstrom": [[10.882, 0.037, -0.084], [0.038, 10.499, -0.013], [-0.081, -0.012, 10.532]], "positions_angstrom": {"Ga1": [6.39, 2.27, 8.42], "Ga2": [7.03, 3.82, 4.78], "Ga3": [2.25, 4.35, 4.91], "Ga4": [0.13, 8.71, 8.74], "Ga5": [3.5, 2.39, 10.21], "Ga6": [4.71, 9.32, 2.86], "Ga7": [4.74, 5.57, 3.38], "Ga8": [6.81, 8.85, 5.44], "Ga9": [7.49, 9.39, 2.06], "Ga10": [9.65, 9.71, 4.56], "Ga11": [5.75, 0.45, 0.28], "Ga12": [3.3, 2.16, 6.96], "Ga13": [8.71, 1.4, 6.09], "Ga14": [9.72, 4.22, 1.78], "Ga15": [6.18, 3.78, 1.15], "Ga16": [8.01, 6.52, 3.33], "Ga17": [10.08, 4.19, 5.67], "Ga18": [5.25, 7.58, 8.38], "Ga19": [0.63, 6.13, 3.08], "Ga20": [3.73, 9.44, 6.24], "Ga21": [4.33, 2.37, 3.46], "Ga22": [3.18, 7.29, 1.44], "Ga23": [5.77, 1.2, 5.47], "Ga24": [9.52, 2.74, 8.77], "Ga25": [3.07, 5.84, 9.56], "Ga26": [6.02, 7.25, 0.77], "Ga27": [4.87, 4.76, 6.8], "Ga28": [2.9, 10.19, 8.76], "Ga29": [0.58, 1.2, -0.06], "Ga30": [8.49, 0.08, 9.2], "Ga31": [8.65, 1.69, 1.49], "Ga32": [2.4, 0.4, 1.94], "Ga33": [0.32, 1.85, 3.88], "Ga34": [8.45, 7.88, 9.49], "Ga35": [7.88, 5.08, 9.71], "Ga36": [0.38, 5.89, -0.16], "Ga37": [10.35, 8.97, 1.28], "Ga38": [7.83, 6.4, 6.58], "Ga39": [0.29, 7.05, 6.09], "Ga40": [1.63, 9.01, 3.83], "Ga41": [1.24, 3.59, 8.26], "Ga42": [2.48, 4.13, 1.76], "O43": [3.3, 8.77, 4.62], "O44": [4.2, 0.75, 2.54], "O45": [6.68, 0.57, 9.2], "O46": [1.09, 10.23, 9.18], "O47": [3.31, 4.25, 0.1], "O48": [1.93, 6.86, 0.17], "O49": [5.47, 10.03, 6.07], "O50": [6.59, 7.87, 9.62], "O51": [7.78, 3.4, 8.97], "O52": [6.71, 4.86, 6.34], "O53": [6.95, 1.89, 6.66], "O54": [4.81, 3.92, 2.36], "O55": [4.06, 1.87, 5.28], "O56": [8.02, 7.46, 4.92], "O57": [10.19, 2.4, 2.28], "O58": [9.59, 5.05, 0.06], "O59": [0.23, 2.86, 9.76], "O60": [0.67, 10.34, 1.18], "O61": [6.36, 7.61, 6.83], "O62": [7.96, 3.42, 1.56], "O63": [9.43, 1.32, -0.16], "O64": [10.18, 0.94, 4.99], "O65": [4.86, 3.08, 7.71], "O66": [0.5, 3.53, 4.64], "O67": [2.97, 9.03, 2.12], "O68": [3.84, 8.72, 7.99], "O69": [7.64, 7.46, 1.82], "O70": [0.21, 8.63, 5.06], "O71": [11.5, 7.93, 2.47], "O72": [10.33, 7.66, 10.18], "O73": [4.34, 5.92, 8.11], "O74": [3.88, 0.43, 10.1], "O75": [8.68, 3.15, 5.12], "O76": [9.2, 9.07, 8.25], "O77": [1.01, 7.71, 7.57], "O78": [4.12, 4.98, 5.07], "O79": [0.69, 4.83, 1.65], "O80": [2.37, 3.75, 6.66], "O81": [9.24, 1.18, 7.84], "O82": [6.21, 2.33, 4.04], "O83": [9.22, -0.9, 2.78], "O84": [6.7, 5.23, 3.6], "O85": [2.81, 5.82, 2.65], "O86": [6.5, 5.37, 0.25], "O87": [10.45, 3.56, 7.34], "O88": [1.27, 6.02, 4.84], "O89": [5.7, 9.27, 1.15], "O90": [4.94, 7.18, 2.47], "O91": [2.6, 3.2, 3.38], "O92": [2.5, 2.25, 8.68], "O93": [1.51, 0.41, 3.61], "O94": [8.66, 9.34, 0.27], "O95": [6.35, 9.35, 3.68], "O96": [9.68, 5.94, 6.08], "O97": [2.8, 0.35, 7.02], "O98": [7.14, 0.73, 1.64], "O99": [4.34, 7.11, -0.1], "O100": [8.36, 6.29, 8.43], "O101": [9.62, 5.59, 3.08], "O102": [5.41, 2.44, 10.53], "O103": [2.17, 1.97, 0.94], "O104": [1.34, 5.28, 8.9], "O105": [8.18, 10.11, 5.59], "Mg106": [1.15, 1.8, 7.23]}}, "gap_in_hse06_ev": 3.75, "gap_in_r2scan_ev": 2.52, "levels": [{"charges": "+2/+1", "above_valence_edge_in_hse06_ev": null, "below_conduction_edge_in_hse06_ev": null, "notes_on_hse06": ["Here there is no value, as a carrier is spread over the cell at charge +1."]}, {"charges": "+1/0", "above_valence_edge_in_hse06_ev": null, "below_conduction_edge_in_hse06_ev": null, "notes_on_hse06": ["Here there is no value, as a carrier is spread over the cell at charge +1."]}, {"charges": "+2/0", "above_valence_edge_in_hse06_ev": 3.85, "below_conduction_edge_in_hse06_ev": -0.1, "above_valence_edge_in_r2scan_ev": 2.92, "notes_on_hse06": ["Here it lies above the conduction edge, so charge 0 is at best metastable.", "Here a carrier lies mainly on the film's atoms beyond the defect's first neighbours at charge 0, in a trap that the film has anyway or that the defect made."]}], "states_in_hse06": [{"charge": "+2", "unpaired_electrons": 0, "lowest_of_the_charges_tried_at_fermi_levels": "throughout the gap", "formation_energy_in_r2scan_ev": -7.11, "correction_included_in_hse06_ev": 0.89, "bonds_of_the_added_Mg": "O at 2.02, O at 2.05, O at 2.13, O at 2.28, O at 2.46 Å", "other_minima": [{"uncorrected_energy_over_this_in_hse06_ev": 0.31, "unpaired_electrons": 0}], "unpaired_electrons_tried_in_either_method": [0], "starts": {"HSE06": 2, "r²SCAN": 7}, "largest_force_ev_per_angstrom": 0.025, "relaxed_positions_of_atoms_that_moved_over_0.15_angstrom": {"Ga4": [0.9, 8.0, 9.27], "Ga7": [4.92, 5.61, 3.47], "Ga10": [9.49, 9.6, 4.44], "Ga16": [8.15, 6.63, 3.32], "Ga18": [5.36, 7.59, 8.25], "Ga29": [0.34, 1.67, 0.54], "Ga34": [8.57, 7.88, 9.39], "Ga36": [0.33, 5.64, -0.12], "Ga37": [10.35, 9.12, 1.25], "Ga38": [7.83, 6.21, 6.72], "Ga39": [0.11, 7.02, 5.96], "O46": [1.19, 9.76, 8.97], "O48": [1.92, 7.01, 0.0], "O56": [8.41, 7.9, 4.62], "O57": [10.28, 2.33, 2.17], "O58": [9.51, 4.92, 0.11], "O60": [0.74, 10.41, 0.97], "O61": [6.51, 7.53, 6.67], "O62": [7.92, 3.37, 1.77], "O63": [9.32, 1.42, -0.12], "O64": [10.28, 0.83, 5.12], "O70": [0.19, 8.75, 5.17], "O71": [11.38, 8.06, 2.51], "O72": [10.3, 7.46, 10.23], "O76": [9.07, 9.13, 8.14], "O77": [0.59, 7.75, 7.51], "O81": [9.46, 1.11, 7.82], "O83": [9.2, -0.56, 2.65], "O84": [6.83, 5.39, 3.78], "O85": [2.63, 5.94, 2.56], "O96": [9.5, 5.89, 5.91], "O103": [2.19, 2.12, 1.07], "O105": [8.09, 10.3, 5.45], "Mg106": [-0.14, -0.73, 7.4]}}, {"charge": "+1", "unpaired_electrons": 1, "carriers": "some spread over the cell", "bonds_of_the_added_Mg": "O at 2.03, O at 2.04, O at 2.13, O at 2.29, O at 2.43 Å", "atoms_with_most_spin": [{"atom": "Ga38", "spin": 0.02, "from_the_added_atom_angstrom": 4.7, "bonds": "O at 1.84, O at 1.86, O at 1.87, O at 1.89 Å"}], "other_minima": [{"uncorrected_energy_over_this_in_hse06_ev": 0.31, "unpaired_electrons": 1}], "unpaired_electrons_tried_in_either_method": [1], "starts": {"HSE06": 3, "r²SCAN": 17}, "largest_force_ev_per_angstrom": 0.017, "relaxed_positions_of_atoms_that_moved_over_0.15_angstrom": {"Ga4": [0.9, 8.0, 9.26], "Ga7": [4.92, 5.61, 3.47], "Ga10": [9.5, 9.64, 4.43], "Ga16": [8.16, 6.64, 3.32], "Ga18": [5.37, 7.6, 8.25], "Ga29": [0.34, 1.68, 0.55], "Ga31": [8.56, 1.59, 1.61], "Ga34": [8.58, 7.88, 9.38], "Ga36": [0.32, 5.63, -0.12], "Ga37": [10.35, 9.14, 1.25], "Ga38": [7.82, 6.21, 6.72], "Ga39": [0.11, 7.04, 5.95], "O46": [1.18, 9.77, 8.98], "O48": [1.93, 7.02, 0.0], "O56": [8.42, 7.94, 4.6], "O57": [10.3, 2.34, 2.18], "O58": [9.5, 4.91, 0.11], "O60": [0.75, 10.43, 0.97], "O61": [6.52, 7.54, 6.67], "O62": [7.92, 3.35, 1.8], "O63": [9.32, 1.42, -0.11], "O64": [10.29, 0.84, 5.14], "O70": [0.19, 8.78, 5.17], "O71": [11.36, 8.07, 2.51], "O72": [10.3, 7.45, 10.21], "O76": [9.07, 9.14, 8.13], "O77": [0.61, 7.76, 7.5], "O81": [9.46, 1.12, 7.83], "O83": [9.19, -0.49, 2.64], "O84": [6.83, 5.4, 3.77], "O85": [2.63, 5.95, 2.55], "O96": [9.5, 5.91, 5.9], "O103": [2.19, 2.14, 1.07], "O105": [8.09, 10.33, 5.44], "Mg106": [-0.13, -0.73, 7.38]}}, {"charge": "0", "unpaired_electrons": 0, "carriers": "some trapped elsewhere in the film", "formation_energy_in_r2scan_ev": -1.26, "bonds_of_the_added_Mg": "O at 1.96, O at 1.99, O at 2.03, O at 2.06 Å", "shortest_new_or_shortened_unbridged_contacts_between_the_films_cations": ["Ga10–Ga39 at 2.47 Å"], "trapped_pairs": [{"what": "a pair of electrons", "mainly_on": [{"atom": "Ga10", "share": 0.26, "from_the_added_atom_angstrom": 3.4, "bonds": "O at 1.89, O at 1.92, O at 2.01, Ga at 2.47 Å"}, {"atom": "Ga39", "share": 0.17, "from_the_added_atom_angstrom": 3.3, "bonds": "O at 1.78, O at 1.94, O at 2.17, O at 2.22, Ga at 2.47 Å"}]}], "other_minima": [{"uncorrected_energy_over_this_in_hse06_ev": 0.32, "unpaired_electrons": 0, "carriers": "some spread over the cell"}, {"uncorrected_energy_over_this_in_hse06_ev": 1.12, "unpaired_electrons": 2, "carriers": "some away from the defect"}], "unpaired_electrons_tried_in_either_method": [0, 2], "starts": {"HSE06": 3, "r²SCAN": 30}, "largest_force_ev_per_angstrom": 0.043, "relaxed_positions_of_atoms_that_moved_over_0.15_angstrom": {"Ga4": [0.06, 8.43, 8.81], "Ga10": [9.48, 8.88, 4.65], "Ga13": [8.79, 1.24, 6.05], "Ga20": [3.58, 9.36, 6.12], "Ga29": [0.31, 1.63, 0.54], "Ga31": [8.5, 1.77, 1.53], "Ga32": [2.47, 0.38, 1.74], "Ga39": [0.16, 7.32, 5.9], "Ga40": [1.86, 9.09, 3.83], "O43": [3.68, 8.87, 4.35], "O46": [1.09, 9.91, 8.66], "O56": [7.97, 7.56, 4.76], "O60": [0.72, 10.36, 0.91], "O63": [9.3, 1.44, -0.11], "O64": [10.55, 0.94, 5.35], "O70": [1.59, 8.94, 5.68], "O71": [11.56, 8.05, 2.63], "O72": [10.27, 7.61, 10.34], "O74": [3.72, 0.4, 10.2], "O75": [8.72, 2.96, 5.04], "O77": [0.48, 7.19, 7.64], "O93": [1.52, 0.44, 3.42], "O96": [9.45, 5.82, 5.88], "O103": [2.14, 2.12, 1.05], "O104": [1.41, 5.2, 9.02], "Mg106": [0.81, -0.03, 6.73]}}]}